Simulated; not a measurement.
{"formula": "Ag8Ge", "space_group": "I4/mmm", "property": "optical response and colour of a metal", "method": {"name": "r²SCAN", "program": "dft", "known_error": "In our tests on 21 metals, its reflectance near 633 nm missed the measured one by 4 percentage points in the median, but by 19 to 28 in copper, TiN and AuAl₂, and in an earlier test by 38 in VN."}, "notes": ["The spectrum is that of independent particles, without local fields or spin–orbit coupling. The free electrons' damping isn't calculated, but taken as 0.1 eV. The transitions between bands are smeared by 0.1 eV, and their lifetimes, which would smooth peaks and dips, are left out.", "A reflectance is a flat surface's at normal incidence, and the colour is that of its mirror reflection in daylight. They and ε are means over polarisations. The film is free-standing and has that mean ε, and the sunlight is AM1.5G. The sphere is far smaller than the wavelength, and a value for a range is a mean over photon energy.", "r²SCAN puts the filled d bands of Ag too high, so any transitions from them begin too low, in a true metal by some tenths of an eV.", "The lowest plasmon is taken as the first energy at which ε₁ rises through zero with an ε₂ under 2, or under 5 if that zero is sharp."], "values": {"unscreened_plasma_energy_of_free_electrons_eV": 6.03, "least_unscreened_plasma_energy_over_polarisations_eV": 5.77, "polarisation_of_plasmon_and_onset": "along c", "lowest_plasmon_eV": null, "interband_onset_eV": null, "reflectance_percent": {"450 nm": 74, "550 nm": 78, "633 nm": 82, "650 nm": 83}, "permittivity_at_633_nm": {"ε1": -18, "ε2": 9.7}, "interband_ε2": {"0.5 eV": 110, "0.75 eV": 97, "1 eV": 52, "1.25 eV": 32, "1.5 eV": 17, "2 eV": 9.0, "3 eV": 3.5, "5 eV": 4.1}, "plasmonic_quality_−ε1/ε2_at_633_nm": 1.9, "colour_CIELAB": {"L*": 91, "a*": 1, "b*": 4, "C*": 4}, "sunlight_absorbed_by_an_opaque_piece_percent": 19, "daylight_through_a_10_nm_film_percent": 34, "width_of_hyperbolic_range_eV": 0.0, "absorption_of_a_small_sphere_in_water_um2_per_um3": {"400 to 700 nm": 23, "700 to 1350 nm": 1.9}, "mean_interband_ε2_from_800_to_2500_nm": 60}, "structure": {"cell": {"a": 8.732, "c": 4.085}, "sites": [["Ag", "8h", 0.3338, 0.3338, 0], ["Ag", "8i", 0.3334, 0, 0], ["Ge", "2a", 0, 0, 0]], "relaxed_in": "r²SCAN", "starting_structure": "a calculated one from the Alexandria database"}, "ground_state": {"method": "r²SCAN", "program": "dft", "energy_above_hull_meV_per_atom": 63, "magnetic_order": "none"}, "notes_on_the_results": {"notes": ["The free electrons' plasma energy is 6.03 eV (5.8 across c and 6.5 along c). The plasmon is given for light polarised along c, where the crystal conducts best. That polarisation's ε₁ first rises through zero at 7.43 eV, but with an ε₂ of 2.2 that is too damped to count as a plasmon. With such a loss a zero counts only if its width is under a fifth of its energy, and this one's width is 3.33 eV. That polarisation has no plasmon up to 23 eV.", "Up to 8 eV, the mean ε₂ of the transitions between bands has a local peak of 5.5 at 4.0 eV. For light polarised along c, the ε₂ of the transitions between bands is already over 1 at 0.3 eV, the lowest energy that is looked at, so no onset is given.", "At 633 nm, depending on the polarisation, it reflects 81% across c and 84% along c, a contrast of 4 points by the unrounded values.", "Between 0.5 and 5 eV, a small sphere of it in water absorbs with its most prominent peak at 3.25 eV, where its cross-section for each volume is 101 μm² per μm³ and ε is −3.9 + 3.2i for the polarisation that absorbs most. The sphere's plasmon needs ε₁ near −3.5 and a small ε₂.", "From 7.44 eV to 7.86 eV, ε₁ is negative for one polarisation and positive for another. But to count as hyperbolic it has to be larger in size than ε₂ in both, and no such range is 0.05 eV wide. Within that stretch it comes nearest at 7.53 eV, where ε is −0.13 + 2.4i across c and 0.13 + 2.2i along c."]}, "run_times": {"this_property": ["r²SCAN single point with independent-particle optics (9 atoms, 375 k-points, 133 bands, k·p interpolation between the k-points): 78 s on 4 vCPUs (Intel Xeon)."]}}